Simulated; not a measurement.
{"formula": "Sr6NiZn", "space_group": "Amm2", "property": "electric field gradients and quadrupole couplings", "method": {"name": "r²SCAN", "program": "our DFT code", "known_error": "These runs use our DFT code's usual PAW data, as the ground state did."}, "notes": ["The gradients are for atoms at rest. Vzz is the tensor's principal value of largest size. A coupling is the size of eQVzz/h, for the isotope's tabulated quadrupole moment Q (Stone, IAEA, INDC(NDS)-0833, 2021). A site's number counts its element's sites in the structure's order.", "The gradients are those of the magnetic state, whose order, uneven filling of the orbitals or slight distortion can give a site a gradient or an asymmetry that the structure's symmetry forbids. Where it makes a site's atoms differ, the largest is given. An NQR line leaves out the hyperfine field of that order, which would split it."], "caution": "Some of these results are doubtful; see the notes after them.", "structure": {"cell": {"a": 4.259, "b": 11.62, "c": 14.557}, "sites": [["Sr", "2a", 0, 0, 0], ["Sr", "2b", 0.5, 0, 0.2443], ["Sr", "4d", 0, 0.1835, 0.7498], ["Sr", "4e", 0.5, 0.1718, 0.5023], ["Ni", "2a", 0, 0, 0.6017], ["Zn", "2b", 0.5, 0, 0.6724]], "relaxed_in": "r²SCAN", "starting_structure": "a calculated one from the Alexandria database"}, "values": {"sites": {"Sr1": {"Vzz_1e21_V_per_m2": -0.75, "asymmetry": 0.89, "isotope": "87Sr", "quadrupole_coupling_size_MHz": 5.5, "highest_NQR_line_MHz": 0.855}, "Sr2": {"Vzz_1e21_V_per_m2": -0.93, "asymmetry": 0.38, "isotope": "87Sr", "quadrupole_coupling_size_MHz": 6.85, "highest_NQR_line_MHz": 1.13}, "Sr3": {"Vzz_1e21_V_per_m2": -4.29, "asymmetry": 0.56, "isotope": "87Sr", "quadrupole_coupling_size_MHz": 31.7, "highest_NQR_line_MHz": 5.14}, "Sr4": {"Vzz_1e21_V_per_m2": -3.72, "asymmetry": 0.93, "isotope": "87Sr", "quadrupole_coupling_size_MHz": 27.4, "highest_NQR_line_MHz": 4.23}, "Ni": {"Vzz_1e21_V_per_m2": 2.47, "asymmetry": 0.67, "isotope": "61Ni", "quadrupole_coupling_size_MHz": 9.68, "highest_NQR_line_MHz": 5.19}, "Zn": {"Vzz_1e21_V_per_m2": -6.66, "asymmetry": 0.45, "Vzz_axis": "along a", "isotope": "67Zn", "quadrupole_coupling_size_MHz": 19.6, "highest_NQR_line_MHz": 5.68}}}, "ground_state": {"method": "r²SCAN", "program": "our DFT code", "energy_above_hull_meV_per_atom": null, "magnetic_order": "ferromagnetic", "kind_of_order_is_decided_in_this_method": false}, "notes_on_the_results": {"notes": ["The gradient at Ni is less sure than the known error says. In our repeats of gradients over 0.3 × 10²¹ V/m² that passed our other checks, our DFT code's and VASP's sizes differed by over a quarter at 17 of 48 sites of Ni, against 4% of the sites of most other elements.", "At Sr1, Sr2, Sr3, Sr4 and Ni, a coarser mesh of k-points may change the gradient by up to a quarter, or by 0.04 × 10²¹ V/m² where it is small.", "Where the asymmetry is near 1, Vzz's sign and axis say little.", "The remaining notes are on the crystal's structure and ground state.", "The magnetic order is undecided, since no order with opposed spins was tried. DFT often gives a metal weak moments that the real one lacks, so this one's may not be real.", "We don't give the energy above the hull, which is in doubt."]}, "run_times": {"this_property": ["Our DFT code, r²SCAN single point with electric field gradients (8 atoms, 1,078 k-points, spin-polarised): 6.9 min on 16 vCPUs (Intel Xeon).", "Our DFT code, r²SCAN single point with electric field gradients on a coarser k-mesh as a check (8 atoms, 528 k-points, spin-polarised): 15 min on 4 vCPUs (Intel Xeon).", "Together these used 2.9 vCPU-hours."]}}